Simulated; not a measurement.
{"formula": "MgB2", "space_group": "P6/mmm", "property": "the elastic constants, and the bulk, shear and Young's moduli", "method": {"name": "small strains, starting from the crystal as relaxed in r²SCAN", "program": "our DFT code", "run_in": "r²SCAN", "as_run": ["Our DFT code strained the relaxed crystal, in r²SCAN."], "in_general": "The cell is strained slightly along each independent direction, its atoms are relaxed, and the elastic constants are read from the stresses, in the ground state's own method and magnetic order. The moduli are Hill's means for a dense polycrystal at 0 K. They say how a perfect crystal gives at first, and nothing of when it yields or breaks. Our DFT code, VASP or ABINIT gives the forces and stresses, and our own scripts fit the constants to them. Outside our DFT code they also relax the atoms, and they correct VASP's stress for its cutoff."}, "notes": ["Our DFT code strained the relaxed crystal, in r²SCAN."], "structure": {"cell": {"a": 3.068, "c": 3.514}, "sites": [["Mg", "1a", 0, 0, 0], ["B", "2d", "1/3", "2/3", 0.5]], "relaxed_in": "r²SCAN", "starting_structure": "a measured one from the Crystallography Open Database"}, "values": {"bulk_modulus_in_GPa": 153, "shear_modulus_in_GPa": 128, "Young's_modulus_in_GPa": 300}, "notes_on_the_results": {"notes": ["Elastic constants in GPa (atoms relaxed under strains of about 2%, x along a and y in the plane of a and b): C₁₁ = 447, C₁₂ = 52.7, C₁₃ = 33.2, C₃₃ = 282, C₄₄ = 75.3.", "A polycrystal, by Hill's mean: bulk modulus 153 GPa, shear modulus 128 GPa, Young's modulus 300 GPa, Poisson's ratio 0.17."]}, "run_times": {"this_calculation": ["Our DFT code, r²SCAN relaxation in a fixed cell for the elastic constants, 4 runs (3 atoms, 12,096 k-points): from 3 s (1 step) to 55 s (3 steps) on 16 vCPUs (AMD EPYC), summing to 85 s."]}}